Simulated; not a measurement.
{"formula": "SrSc2F8", "space_group": "C2/m", "property": "shifts of the vibrations at Γ with pressure", "method": {"name": "harmonic modes at Γ, from force constants by perturbation theory in r²SCAN, in cells with 2% less and more volume, with the shape and atoms relaxed", "program": "The DFT code, with our own scripts for the modes and their slopes", "known_error": "In our tests on 14 insulators without moments, half of 62 measured slopes, all under 10 cm⁻¹ per GPa, were met within 0.4, and nine in ten within 1.1."}, "notes": ["A Grüneisen parameter is −d ln ν/d ln V, and a slope is that times the frequency over the bulk modulus, both at zero pressure and 0 K.", "In our tests, two codes' Grüneisen parameters differed by up to 0.15 for lines above 170 cm⁻¹, and mostly by up to 0.4 for those from 90 to 150, and none under 90 was compared. For a line near 90 cm⁻¹ that pressure softens fast, they were −5.9 and −4.4.", "Polar modes are taken at their transverse frequencies.", "The cell's angles change too, so the axes' changes needn't add up to the volume's.", "The remaining notes are on the crystal's structure and ground state.", "The gap of a halide in r²SCAN is typically 25 to 35% too narrow, by our tests."], "structure": {"cell": {"a": 6.547, "b": 9.784, "c": 4.026, "beta": 100.07}, "sites": [["Sr", "2a", 0, 0, 0], ["Sc", "4h", 0, 0.3237, 0.5], ["F", "4g", 0, 0.2593, 0], ["F", "4i", 0.3928, 0, 0.2216], ["F", "8j", 0.1894, 0.1388, 0.5674]], "relaxed_in": "r²SCAN", "starting_structure": "a calculated one from the Alexandria database"}, "values": {"highest_mode_slope_cm-1_per_GPa": 4.5, "highest_mode_gruneisen_parameter": 0.99, "least_gruneisen_parameter_of_modes_from_50_cm-1": 0.56, "modes": [{"frequency_cm-1": 92, "symmetry": "Bu", "allowed_in": "infrared", "gruneisen_parameter": 4.8, "slope_cm-1_per_GPa": 4.0, "kinetic_energy_and_motion": "Sr 73%, F 19%"}, {"frequency_cm-1": 104, "symmetry": "Bg", "allowed_in": "Raman", "gruneisen_parameter": 2.0, "slope_cm-1_per_GPa": 1.9, "kinetic_energy_and_motion": "F 98%"}, {"frequency_cm-1": 137, "symmetry": "Bu", "allowed_in": "infrared", "gruneisen_parameter": 2.8, "slope_cm-1_per_GPa": 3.6, "kinetic_energy_and_motion": "Sr 61%, F 36%"}, {"frequency_cm-1": 166, "symmetry": "Au", "allowed_in": "infrared", "gruneisen_parameter": 3.0, "slope_cm-1_per_GPa": 4.5, "kinetic_energy_and_motion": "Sr 69%, F 28%"}, {"frequency_cm-1": 173, "symmetry": "Bg", "allowed_in": "Raman", "gruneisen_parameter": 0.65, "slope_cm-1_per_GPa": 1.0, "kinetic_energy_and_motion": "Sc 82%, F 18%"}, {"frequency_cm-1": 182, "symmetry": "Bu", "allowed_in": "infrared", "gruneisen_parameter": 2.35, "slope_cm-1_per_GPa": 3.9, "kinetic_energy_and_motion": "F 71%, Sc 19%"}, {"frequency_cm-1": 206, "symmetry": "Ag", "allowed_in": "Raman", "gruneisen_parameter": 2.15, "slope_cm-1_per_GPa": 4.0, "kinetic_energy_and_motion": "F 99%"}, {"frequency_cm-1": 212, "symmetry": "Au", "allowed_in": "infrared", "gruneisen_parameter": 2.02, "slope_cm-1_per_GPa": 3.9, "kinetic_energy_and_motion": "F 99%"}, {"frequency_cm-1": 217, "symmetry": "Bu", "allowed_in": "infrared", "gruneisen_parameter": 2.12, "slope_cm-1_per_GPa": 4.2, "kinetic_energy_and_motion": "F 86%"}, {"frequency_cm-1": 223, "symmetry": "Bg", "allowed_in": "Raman", "gruneisen_parameter": 2.75, "slope_cm-1_per_GPa": 5.6, "kinetic_energy_and_motion": "F 99%; stretches Sc–F"}, {"frequency_cm-1": 251, "symmetry": "Bg", "allowed_in": "Raman", "gruneisen_parameter": 1.46, "slope_cm-1_per_GPa": 3.4, "kinetic_energy_and_motion": "F 76%, Sc 24%"}, {"frequency_cm-1": 261, "symmetry": "Ag", "allowed_in": "Raman", "gruneisen_parameter": 1.78, "slope_cm-1_per_GPa": 4.2, "kinetic_energy_and_motion": "F 87%"}, {"frequency_cm-1": 266, "symmetry": "Bu", "allowed_in": "infrared", "gruneisen_parameter": 1.61, "slope_cm-1_per_GPa": 3.9, "kinetic_energy_and_motion": "F 92%"}, {"frequency_cm-1": 296, "symmetry": "Au", "allowed_in": "infrared", "gruneisen_parameter": 1.45, "slope_cm-1_per_GPa": 3.9, "kinetic_energy_and_motion": "F 90%"}, {"frequency_cm-1": 299, "symmetry": "Bu", "allowed_in": "infrared", "gruneisen_parameter": 1.92, "slope_cm-1_per_GPa": 5.3, "kinetic_energy_and_motion": "F 56%, Sc 44%; stretches Sc–F"}, {"frequency_cm-1": 315, "symmetry": "Au", "allowed_in": "infrared", "gruneisen_parameter": 1.87, "slope_cm-1_per_GPa": 5.4, "kinetic_energy_and_motion": "Sc 56%, F 43%; stretches Sc–F"}, {"frequency_cm-1": 321, "symmetry": "Ag", "allowed_in": "Raman", "gruneisen_parameter": 1.79, "slope_cm-1_per_GPa": 5.2, "kinetic_energy_and_motion": "Sc 53%, F 47%; stretches Sc–F"}, {"frequency_cm-1": 322, "symmetry": "Bu", "allowed_in": "infrared", "gruneisen_parameter": 1.27, "slope_cm-1_per_GPa": 3.8, "kinetic_energy_and_motion": "F 56%, Sc 42%; stretches Sc–F"}, {"frequency_cm-1": 349, "symmetry": "Bg", "allowed_in": "Raman", "gruneisen_parameter": 1.88, "slope_cm-1_per_GPa": 6.0, "kinetic_energy_and_motion": "F 81%, Sc 19%; stretches Sc–F"}, {"frequency_cm-1": 356, "symmetry": "Ag", "allowed_in": "Raman", "gruneisen_parameter": 1.0, "slope_cm-1_per_GPa": 3.2, "kinetic_energy_and_motion": "F 86%"}, {"frequency_cm-1": 357, "symmetry": "Bg", "allowed_in": "Raman", "gruneisen_parameter": 0.56, "slope_cm-1_per_GPa": 1.8, "kinetic_energy_and_motion": "Sc 60%, F 40%"}, {"frequency_cm-1": 369, "symmetry": "Bg", "allowed_in": "Raman", "gruneisen_parameter": 0.83, "slope_cm-1_per_GPa": 2.8, "kinetic_energy_and_motion": "F 98%"}, {"frequency_cm-1": 369, "symmetry": "Bu", "allowed_in": "infrared", "gruneisen_parameter": 1.27, "slope_cm-1_per_GPa": 4.3, "kinetic_energy_and_motion": "F 97%; stretches Sc–F"}, {"frequency_cm-1": 371, "symmetry": "Au", "allowed_in": "infrared", "gruneisen_parameter": 1.15, "slope_cm-1_per_GPa": 3.9, "kinetic_energy_and_motion": "F 96%"}, {"frequency_cm-1": 409, "symmetry": "Ag", "allowed_in": "Raman", "gruneisen_parameter": 0.93, "slope_cm-1_per_GPa": 3.5, "kinetic_energy_and_motion": "F 93%"}, {"frequency_cm-1": 415, "symmetry": "Bg", "allowed_in": "Raman", "gruneisen_parameter": 2.12, "slope_cm-1_per_GPa": 8.0, "kinetic_energy_and_motion": "F 90%; stretches Sc–F"}, {"frequency_cm-1": 415, "symmetry": "Bu", "allowed_in": "infrared", "gruneisen_parameter": 2.13, "slope_cm-1_per_GPa": 8.1, "kinetic_energy_and_motion": "F 94%; stretches Sc–F"}, {"frequency_cm-1": 450, "symmetry": "Ag", "allowed_in": "Raman", "gruneisen_parameter": 0.93, "slope_cm-1_per_GPa": 3.8, "kinetic_energy_and_motion": "F 87%; stretches Sc–F"}, {"frequency_cm-1": 474, "symmetry": "Ag", "allowed_in": "Raman", "gruneisen_parameter": 0.99, "slope_cm-1_per_GPa": 4.3, "kinetic_energy_and_motion": "F 100%"}, {"frequency_cm-1": 494, "symmetry": "Au", "allowed_in": "infrared", "gruneisen_parameter": 0.99, "slope_cm-1_per_GPa": 4.5, "kinetic_energy_and_motion": "F 97%; stretches Sc–F"}], "bulk_modulus_GPa": 110, "percent_change_of_axes_for_1_percent_of_volume": {"a": 0.3, "b": 0.32, "c": 0.35}}, "ground_state": {"method": "r²SCAN", "program": "dft", "energy_above_hull_meV_per_atom": 13, "magnetic_order": "none"}, "notes_on_the_results": {"notes": ["A separate calculation of its harmonic spectrum, by frozen waves, found no imaginary mode at its own wavevectors."]}, "run_times": {"this_property": ["r²SCAN relaxation in a fixed cell, 7 runs (11 atoms, 324 k-points): from 12 s (2 steps) to 15 s (4 steps) on 16 vCPUs (AMD EPYC), summing to 95 s.", "r²SCAN DFPT Γ-point phonons with their ground state, 3 runs (11 atoms, 80 k-points): 15 to 19 s each on 16 vCPUs (Intel Xeon), summing to 53 s.", "Together these used 39 vCPU-minutes."]}}